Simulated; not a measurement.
{"formula": "Li2Mg2IrAuIn2", "space_group": "P-4m2", "property": "electric field gradients and quadrupole couplings", "method": {"name": "r²SCAN", "program": "dft", "known_error": "These runs use's own PAW data, which differ from the ground state's."}, "notes": ["The gradients are for atoms at rest. Vzz is the tensor's principal value of largest size. A coupling is the size of eQVzz/h, for the isotope's tabulated quadrupole moment Q (Stone, IAEA, INDC(NDS)-0833, 2021). A site's number counts its element's sites in the structure's order.", "Spin–orbit coupling is left out, which can move the gradients at and beside Ir, Au and In. In our tests it moved some heavy elements' by next to nothing, and Bi's in Bi₂Se₃ by over half."], "caution": "Some of these results are doubtful; see the notes after them.", "structure": {"cell": {"a": 4.575, "c": 6.55}, "sites": [["Li", "1a", 0, 0, 0], ["Li", "1c", 0.5, 0.5, 0.5], ["Mg", "2g", 0, 0.5, 0.2388], ["Ir", "1b", 0.5, 0.5, 0], ["Au", "1d", 0, 0, 0.5], ["In", "2g", 0, 0.5, 0.7653]], "relaxed_in": "r²SCAN", "starting_structure": "a calculated one from the Open Quantum Materials Database"}, "values": {"sites": {"Li1": {"Vzz_1e21_V_per_m2": 0.08, "asymmetry": 0.0, "isotope": "7Li", "quadrupole_coupling_size_MHz": 0.079, "highest_NQR_line_MHz": 0.04}, "Li2": {"Vzz_1e21_V_per_m2": -0.06, "asymmetry": 0.0, "isotope": "7Li", "quadrupole_coupling_size_MHz": 0.058, "highest_NQR_line_MHz": 0.029}, "Mg": {"Vzz_1e21_V_per_m2": -0.95, "asymmetry": 0.72, "isotope": "25Mg", "quadrupole_coupling_size_MHz": 4.55, "highest_NQR_line_MHz": 1.26}, "Ir": {"Vzz_1e21_V_per_m2": -0.53, "asymmetry": 0.0, "isotope": "191Ir", "quadrupole_coupling_size_MHz": 10.4, "highest_NQR_line_MHz": 5.18}, "Au": {"Vzz_1e21_V_per_m2": 1.31, "asymmetry": 0.0, "Vzz_axis": "along c", "isotope": "197Au", "quadrupole_coupling_size_MHz": 17.3, "highest_NQR_line_MHz": 8.66}, "In": {"Vzz_1e21_V_per_m2": -7.95, "asymmetry": 0.69, "isotope": "115In", "quadrupole_coupling_size_MHz": 148, "highest_NQR_line_MHz": 23.8}}}, "ground_state": {"method": "r²SCAN", "program": "dft", "energy_above_hull_meV_per_atom": 0, "magnetic_order": "none"}, "notes_on_the_results": {"notes": ["At Au, a coarser mesh of k-points changes the gradient by 24%.", "By Löwdin's projections in the DFT code, Au's d orbitals hold 9.72 electrons, and dxy + dx²−y² − (dxz + dyz)/2 − dz² is 0.00, with z along the axis of Vzz. These counts move charge from anions to cations, so they compare only between sites with like neighbours, and to about 0.03 electron. A positive imbalance makes Vzz more positive, but uneven p orbitals, which aren't counted, often outweigh it.", "The gradient at Au is less sure than the known error says. Those of linear gold(I) were 11 to 38% too small, and those of square-planar gold(III) up to 1.9 mm/s off, most of all where the measured one is near zero.", "The gradient at Ir is less sure than the known error says.", "At Li1, Li2, Mg, Ir and In, a coarser mesh of k-points may change the gradient by up to a quarter, or by 0.04 × 10²¹ V/m² where it is small."]}, "run_times": {"this_property": ["r²SCAN single point with electric field gradients (8 atoms, 2,916 k-points): 2.4 min on 4 vCPUs (Intel Xeon).", "r²SCAN single point with electric field gradients on a coarser k-mesh as a check (8 atoms, 1,372 k-points): 26 s on 4 vCPUs (Intel Xeon).", "r²SCAN single point (8 atoms, 640 k-points): 38 s on 4 vCPUs (Intel Xeon).", "Together these used 14 vCPU-minutes."]}}